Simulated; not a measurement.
{"formula": "TiS2", "space_group": "P-3m1", "property": "point defect", "of": {"defect": "interstitial H"}, "method": {"name": "r²SCAN+rVV10 supercell at one k-point, searched from several starting structures in PBEsol, corrected for its size, and set against HSE06's band edges", "program": "VASP 6.6.1, with our DFT code for the band edges and the permittivity, and pydefect 0.10.1 for the correction", "known_error": "Hydrogen's levels were 0.07 eV from measured ones on average in eight semiconductors; formation energies were 0.5 eV off for Schottky and Frenkel pairs, nearly all in halides, and a like calculation of neutral oxygen vacancies was 0.8 eV off."}, "notes": ["Charges from +1 to −1 were calculated, in a supercell of 54 atoms whose images lie 10.2 Å apart. There, at one mean-value k-point, away from Γ, VASP relaxed eleven defect structures with PBEsol, and then, with r²SCAN+rVV10, the best at each charge that the defect held. A relaxation stops, often at its first step in the second functional, once it is predicted to gain under 4 meV more in the first or 8 meV in the second, and that gain is counted. One that runs out of steps may have up to 50 meV left. The size correction (after Kumagai and Oba) uses a static permittivity of 9 to 163 by axis.", "H₂ is taken as no richer than at 1000 K and 1 bar, and all else is at 0 K. Steam and hydrogen's other gaseous compounds are counted only as solids at 0 K, so in a crystal that hydrogen reduces easily the true formation energy is higher.", "Only the nearest neighbours are listed, so longer bonds may be left out."], "caution": "Some of these results are doubtful; see the notes after them.", "structure": {"cell": {"a": 3.411, "c": 5.74}, "sites": [["Ti", "1a", 0, 0, 0], ["S", "2d", "1/3", "2/3", 0.2448]], "relaxed_in": "r²SCAN+rVV10", "starting_structure": "a measured one from the Crystallography Open Database"}, "values": {"host_band_gap_eV": 0.62, "stable_charges": [1, 0], "transition_levels": [{"charges": "+1/0", "above_valence_band_eV": 0.62, "below_conduction_band_eV": 0.0, "kind": "shallow donor"}], "formation_energy_with_fermi_level_at_valence_band_top_eV": {"+1": 0.42, "0": 1.04}, "formation_energy_with_fermi_level_in_mid_gap_eV": 0.73, "growth_for_these_energies": {"favours_the_defect": "most", "chemical_potentials_from_elements_at_0_K_eV": {"H": -0.71}, "in_equilibrium_with": ["H₂ gas at 1000 K and 1 bar"]}}, "ground_state": {"method": "r²SCAN+rVV10", "program": "our DFT code", "energy_above_hull_meV_per_atom": 0, "magnetic_order": "none"}, "notes_on_the_results": {"notes": ["Aligned by the mean electrostatic potential, HSE06's valence-band top lies 0.19 eV below r²SCAN+rVV10's, and its conduction-band bottom 0.31 eV above r²SCAN+rVV10's, whose gap is 0.12 eV with the supercell's settings. Unless it is said below, a deep level stays put while those edges move, so its depth changes by that edge's shift.", "The level (+1/0) is shallow: no deeper state of its electron was found by a search that began in PBEsol, and a hydrogen-like model with a calculated band mass of 0.6 free-electron masses binds it by under 0.01 eV.", "At a charge of +1, it has 1 S at 1.36 Å.", "With the Fermi level at the valence-band top, the formation energy is 2.59 eV at a charge of −1. By these runs that charge is never stable, and in a larger cell the defect may not keep it.", "The remaining notes are on the crystal's structure and ground state.", "In r²SCAN+rVV10, a gap as narrow as this crystal's is often half the real one, or less."]}, "run_times": {"this_property": ["Our DFT code, r²SCAN single point, 2 runs (3 atoms): 4 s (196 k-points) and 5 s (847 k-points) on 4 vCPUs (AMD EPYC).", "Our DFT code, r²SCAN single point with band energies, 4 runs (3 atoms): from 4 s (450 k-points, bands at 6 k-points) to 6 s (450 k-points, bands at 232 k-points) on 4 vCPUs (AMD EPYC), summing to 20 s.", "Our DFT code, HSE06 single point with band energies (3 atoms, 288 k-points, bands at 3 k-points): 19 s on 16 vCPUs (AMD EPYC).", "Our DFT code, HSE06 single point (3 atoms, 288 k-points): 8 s on 16 vCPUs (AMD EPYC).", "Our DFT code, r²SCAN DFPT Γ-point phonons, permittivity and Born charges with their ground state (3 atoms, 847 k-points, 1,372-point k-mesh for the density and further k-points of its own for the field's response): 27 s on 16 vCPUs (AMD EPYC).", "pydefect, finite-size charge corrections, 12 runs: 2 to 4 s each on 4 vCPUs (AMD EPYC), summing to 35 s.", "Its runs, timed or not, include those on the perfect crystal, and any on an element, but not those behind its hull of competing phases."]}}